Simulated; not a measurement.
{"formula": "Cd7ZnTe8", "space_group": "F-43m", "property": "point defect", "of": {"defect": "F on Te's site", "site": ["Te", "16e", 0.3804, 0.3804, 0.3804]}, "method": {"name": "HSE06 supercell at one k-point, with the atoms held where r²SCAN+rVV10 left them after a search in PBEsol, and corrected for its size", "program": "VASP 6.6.1, with our DFT code for the band gap and the permittivities, and pydefect 0.10.1 for the correction", "known_error": "Twenty donors' levels were 0.13 eV from measured ones on average, but the eight deeper than 0.1 eV were 0.3 off and the worst 1.2."}, "notes": ["Only the nearest neighbours are listed, so longer bonds may be left out.", "The remaining notes are on the crystal's structure and ground state.", "Without spin–orbit coupling, a narrow gap in r²SCAN+rVV10 of a compound of Sb, Te, Hg or Tl can be too wide as well as too narrow.", "With spin–orbit coupling a gap in r²SCAN+rVV10 is usually too narrow, so it needn't be nearer the real one than the gap without."], "caution": "Some of these results are doubtful; see the notes after them.", "structure": {"cell": {"a": 12.924}, "sites": [["Cd", "4a", 0, 0, 0], ["Cd", "24g", 0.0015, 0.25, 0.25], ["Zn", "4b", 0.5, 0.5, 0.5], ["Te", "16e", 0.3804, 0.3804, 0.3804], ["Te", "16e", 0.8749, 0.8749, 0.8749]], "relaxed_in": "r²SCAN+rVV10", "starting_structure": "an ordered model of a disordered alloy, made by putting other elements into a structure from the Materials Project or the Crystallography Open Database and relaxing it with the learned potential PET-OMat"}, "values": {"host_band_gap_eV": 1.61, "stable_charges": [1, -1], "transition_levels": [{"charges": "+1/-1", "above_valence_band_eV": 1.32, "below_conduction_band_eV": 0.28}]}, "ground_state": {"method": "r²SCAN+rVV10", "program": "our DFT code", "energy_above_hull_meV_per_atom": 7, "magnetic_order": "none"}, "notes_on_the_results": {"notes": ["Charges from +1 to −1 were calculated, in a supercell of 64 atoms whose images lie 12.9 Å apart. There, at one mean-value k-point, away from Γ, VASP relaxed ten defect structures with PBEsol, and then, with r²SCAN+rVV10, the best at each charge that the defect held. A relaxation stops, often at its first step in the second functional, once it is predicted to gain under 4 meV more in the first or 8 meV in the second, and that gain is counted. One that runs out of steps may have up to 50 meV left. The size correction (after Kumagai and Oba) uses a static permittivity of 10.5. Of two sites it is on the one that is lowest at a charge of +1, by 0.20 eV in PBEsol. Its other charges were started only there, and on another site its levels may differ.", "VASP then ran HSE06 on three of the defect's structures and on the perfect cell, with the atoms held. Those are the states that were stable in r²SCAN or might become so, and the hybrid hasn't tested any other charge. The valence-band top is the perfect cell's highest level, moved by r²SCAN's step from its k-point to the true top, and the gap of 1.6 eV is HSE06's by our DFT code. These values leave out spin–orbit coupling, which narrows the ground state's gap by 0.26 eV.", "As the Fermi level rises through the gap, the defect's charge goes from +1 to −1. (+1/−1) lies 1.32 eV above the valence-band top and 0.28 eV below the conduction-band bottom. It takes more than one electron at once (negative U), and there the charge 0 lies 0.27 eV higher by a hydrogen-like estimate.", "Counting from the valence-band top, the study from r²SCAN+rVV10's energies, in the same gap, has (+1/−1) at 1.06 eV.", "At a charge of +1, it has 2 Cd at 2.26 Å, where Te had 1 Zn at 2.68 Å and 3 Cd at 2.83 Å, and lies 1.0 Å off the site, and one Zn atom has moved 0.8 Å away from the defect's site. At a charge of −1, it has 1 Zn at 1.95 Å and 3 Cd at 2.40 to 2.91 Å, where Te had 1 Zn at 2.68 Å and 3 Cd at 2.83 Å, and lies 1.1 Å off the site, and 3 Cd atoms have moved 0.7 to 0.9 Å towards the defect's site.", "The remaining notes are on the crystal's structure and ground state.", "The ground state's band edges weren't searched for again with spin–orbit coupling, so its gap with that may be too wide."]}, "run_times": {"this_property": ["Our DFT code, r²SCAN single point, 2 runs (16 atoms): 9 s (16 k-points) and 15 s (4×4×4 k-mesh) on 4 vCPUs (AMD EPYC).", "Our DFT code, r²SCAN single point with band energies, 3 runs (16 atoms): from 8 s (16 k-points, bands at 2 k-points) to 26 s (16 k-points, bands at 22 k-points) on 4 vCPUs (AMD EPYC), summing to 53 s.", "Our DFT code, HSE06 single point (16 atoms, 3×3×3 k-mesh): 67 s on 16 vCPUs (AMD EPYC).", "Our DFT code, r²SCAN DFPT Γ-point phonons, permittivity and Born charges with their ground state (16 atoms, 4×4×4 k-mesh, 4×4×4 k-mesh for the density and further k-points of its own for the field's response): 3.0 min on 16 vCPUs (AMD EPYC).", "pydefect, finite-size charge corrections, 11 runs: 2 to 3 s each on 4 vCPUs, summing to 25 s.", "Its runs, timed or not, include those on the perfect crystal, and the semilocal search for the defect's structures."]}}